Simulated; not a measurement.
{"material": "CuAu(101) on SiC(11−20) (4H structure)", "family": "metal films on covalent crystals", "design": {"metal": "CuAu(101)", "substrate": "4H-SiC(11-20)"}, "interface": "CuAu(101) on SiC(11−20) (4H structure)", "metal_structure": "L1₀", "model": "A clean film on a clean face, at 0 K. It is strained to a common cell with at least six of its atoms to a layer, and never to a smaller one or a multiple of that, even where the two lattices match, so it usually meets the face at many different sites. The work of adhesion is the work to part them, or twice the metal's surface energy if that is less. The contact angle follows from it by the Young–Dupré equation.", "method": "r²SCAN+rVV10 with PAW at 450 eV, in the DFT code. The learned potential PET-MAD searched for the face's reconstruction and the film's placing, and DFT relaxed the lowest that it found, with the ceramic's lower half held and the film's outer layers rigid. There is no dipole correction. Each material's crystal and surface energy, and an insulator's band edges, were calculated once beforehand, and aren't among this design's timed runs.", "check_against_measurements": {"summary": "This method failed its check. The work of adhesion was compared with published wetting, mostly read at second hand. Nearly all is of liquid drops, whose works were divided by 0.78, the median ratio of the liquids' measured tensions to the calculated surface energies. On 27 pairs, changes were 0.65 J/m² off, where 0.45 was allowed and predicting none gives 0.61, and the values were 0.7 J/m² too high on average, perhaps because the measured faces were oxidised. Changes of metal on one crystal were 0.44 off, against 0.70, and changes of crystal 0.92, against 0.36. The angle was not scored, and the height and the barrier are unchecked. Only six of the listed crystals were compared, and no film of Sb, Bi or a compound.", "properties": {}}, "warnings": ["The film is perfectly ordered, and none of its elements is let gather at a face. Its contact angle is only formal."], "caution": "Some of these results are doubtful; see the notes after them.", "work_of_adhesion_J_per_m2": 2.71, "work_to_part_J_per_m2": 2.71, "work_to_part_before_sides_relax_J_per_m2": 3.2, "work_to_part_by_PET_MAD_J_per_m2": 2.22, "contact_angle_degrees": 22, "metal_surface_energy_J_per_m2": 1.41, "ceramic_surface_energy_mean_of_both_faces_J_per_m2": 3.26, "first_layer_above_highest_ceramic_atom_angstrom": 2.05, "first_layer_to_nearest_ceramic_atom": {"Au–Si": {"least_angstrom": 2.38, "mean_angstrom": 2.42}, "Au–C": {"least_angstrom": 3.28, "mean_angstrom": 3.32}, "Cu–Si": {"least_angstrom": 2.64, "mean_angstrom": 2.72}, "Cu–C": {"least_angstrom": 2.0, "mean_angstrom": 2.02}}, "in_the_top_angstrom_of_a_cell_of_the_bare_face": "4 C and 4 Si", "area_angstrom2": 53.6, "film_principal_strains": [0.0634, -0.0235], "angle_as_laid_between_film_shortest_in_plane_bond_and_face_shortest_repeat_degrees": 0.0, "k_mesh": [5, 3, 1], "electron_barrier_with_HSE06_edges_eV": 1.81, "ceramic_HSE06_gap_on_its_mesh_eV": 3.14, "barrier_range_over_the_middle_atoms_eV": 0.17, "barrier_definition": "The bulk's HSE06 conduction edge, lined up on the electrostatic potential at the slab's middle atoms, less the slab's r²SCAN+rVV10 Fermi level. The range is the span of those atoms' line-ups. That span is between single sites of a thin, relaxed slab, and isn't the mean's error. In 173 test designs the innermost atoms alone moved the mean by at most about 0.25 eV.", "bulk_HSE06_and_r2SCAN_edges_seconds_on_16_CPUs": 20, "crystals": ["SiC is indexed in P63mc, with a = 3.075 Å, c = 10.067 Å, as DFT relaxed it. It started from the Materials Project's entry mp-11714, which PET-MAD relaxed first.", "CuAu is indexed in P4/mmm, with a = 2.845 Å, c = 3.533 Å, as DFT relaxed it. It started from the Crystallography Open Database's entry 9004223, which PET-MAD relaxed first."], "structure_relaxed_by_PET_MAD": {"cell_angstrom": [[5.326, 0.0, 0.0], [0.0, 10.067, 0.0], [0.0, 0.0, 27.424]], "elements": ["Si", "Si", "Si", "Si", "C", "C", "C", "C", "Si", "Si", "Si", "Si", "C", "C", "C", "C", "Si", "Si", "Si", "Si", "C", "C", "C", "C", "Si", "Si", "Si", "C", "C", "C", "Si", "C", "Si", "Si", "Si", "Si", "C", "C", "C", "C", "Si", "Si", "C", "C", "Si", "Si", "C", "C", "Cu", "Cu", "Cu", "Cu", "Au", "Au", "Au", "Au", "Cu", "Cu", "Cu", "Cu", "Au", "Au", "Au", "Au", "Cu", "Cu", "Cu", "Cu", "Au", "Au", "Au", "Au", "Cu", "Cu", "Cu", "Cu", "Au", "Au", "Au", "Au"], "positions_angstrom": [[2.496, 9.962, 5.727], [2.832, 4.929, 5.728], [4.251, 7.463, 5.771], [1.077, 2.43, 5.772], [2.67, 8.221, 5.5], [2.658, 3.188, 5.5], [4.407, 5.729, 5.589], [0.92, 0.696, 5.589], [5.321, 0.018, 7.027], [0.006, 5.052, 7.027], [1.783, 7.565, 6.996], [3.544, 2.532, 6.996], [0.022, 8.208, 7.049], [5.305, 3.175, 7.049], [1.762, 5.681, 7.034], [3.565, 0.648, 7.034], [2.663, -0.0, 8.603], [2.663, 5.033, 8.603], [4.438, 7.549, 8.603], [0.888, 2.516, 8.603], [2.663, 8.18, 8.603], [2.663, 3.146, 8.603], [4.438, 5.656, 8.603], [0.888, 0.623, 8.603], [0.004, 0.001, 10.142], [-0.002, 5.034, 10.14], [1.772, 7.546, 10.137], [-0.001, 8.18, 10.14], [0.003, 3.146, 10.141], [1.773, 5.656, 10.135], [3.556, 2.513, 10.134], [3.553, 0.622, 10.134], [2.666, -0.004, 11.704], [2.659, 5.031, 11.706], [4.432, 7.548, 11.707], [0.901, 2.513, 11.709], [2.677, 8.188, 11.674], [2.653, 3.157, 11.666], [4.41, 5.67, 11.668], [0.916, 0.636, 11.674], [5.292, 10.034, 13.149], [0.029, 4.992, 13.136], [0.012, 8.205, 13.181], [5.322, 3.165, 13.185], [1.698, 7.512, 13.112], [3.634, 2.475, 13.099], [1.719, 5.69, 13.153], [3.597, 0.654, 13.152], [5.466, 3.065, 15.213], [3.581, 10.555, 15.167], [1.618, 5.542, 15.193], [5.166, 8.039, 15.175], [4.224, 5.559, 15.271], [8.089, 3.083, 15.273], [2.55, 8.083, 15.356], [0.964, 10.602, 15.349], [4.076, 4.056, 17.486], [5.302, 11.738, 17.475], [2.832, 6.514, 17.496], [1.43, 9.095, 17.531], [1.356, 4.065, 17.494], [2.641, 11.52, 17.556], [5.496, 6.641, 17.49], [4.111, 9.114, 17.473], [1.624, 2.573, 19.708], [2.955, 10.123, 19.708], [5.618, 5.089, 19.708], [4.287, 7.606, 19.708], [2.955, 5.089, 19.708], [4.287, 2.573, 19.708], [1.624, 7.606, 19.708], [5.618, 10.123, 19.708], [3.195, 3.563, 21.924], [4.527, 11.113, 21.924], [1.864, 6.079, 21.924], [5.858, 8.596, 21.924], [5.858, 3.563, 21.924], [1.864, 11.113, 21.924], [4.527, 6.08, 21.924], [3.195, 8.596, 21.924]]}, "structure_relaxed_by_DFT": {"cell_angstrom": [[5.326, 0.0, 0.0], [0.0, 10.067, 0.0], [0.0, 0.0, 27.424]], "elements": ["Si", "Si", "Si", "Si", "C", "C", "C", "C", "Si", "Si", "Si", "Si", "C", "C", "C", "C", "Si", "Si", "Si", "Si", "C", "C", "C", "C", "Si", "Si", "Si", "C", "C", "C", "Si", "C", "Si", "Si", "Si", "Si", "C", "C", "C", "C", "Si", "Si", "C", "C", "Si", "Si", "C", "C", "Cu", "Cu", "Cu", "Cu", "Au", "Au", "Au", "Au", "Cu", "Cu", "Cu", "Cu", "Au", "Au", "Au", "Au", "Cu", "Cu", "Cu", "Cu", "Au", "Au", "Au", "Au", "Cu", "Cu", "Cu", "Cu", "Au", "Au", "Au", "Au"], "positions_angstrom": [[2.496, 9.962, 5.727], [2.832, 4.929, 5.728], [4.251, 7.463, 5.771], [1.077, 2.43, 5.772], [2.67, 8.221, 5.5], [2.658, 3.188, 5.5], [4.407, 5.729, 5.589], [0.92, 0.696, 5.589], [5.321, 0.018, 7.027], [0.006, 5.052, 7.027], [1.783, 7.565, 6.996], [3.544, 2.532, 6.996], [0.022, 8.208, 7.049], [5.305, 3.175, 7.049], [1.762, 5.681, 7.034], [3.565, 0.648, 7.034], [2.663, -0.0, 8.603], [2.663, 5.033, 8.603], [4.438, 7.549, 8.603], [0.888, 2.516, 8.603], [2.663, 8.18, 8.603], [2.663, 3.146, 8.603], [4.438, 5.656, 8.603], [0.888, 0.623, 8.603], [0.005, -0.0, 10.137], [-0.004, 5.032, 10.135], [1.769, 7.548, 10.129], [-0.001, 8.181, 10.137], [0.003, 3.147, 10.138], [1.767, 5.659, 10.13], [3.559, 2.514, 10.124], [3.558, 0.625, 10.128], [2.665, -0.007, 11.683], [2.658, 5.027, 11.686], [4.42, 7.545, 11.689], [0.913, 2.51, 11.691], [2.673, 8.19, 11.664], [2.66, 3.159, 11.655], [4.405, 5.672, 11.661], [0.92, 0.638, 11.667], [5.301, 10.037, 13.144], [0.022, 4.994, 13.128], [0.016, 8.212, 13.138], [5.323, 3.172, 13.147], [1.699, 7.514, 13.104], [3.639, 2.479, 13.084], [1.704, 5.696, 13.106], [3.614, 0.662, 13.102], [5.44, 3.09, 15.172], [3.587, 10.569, 15.113], [1.615, 5.559, 15.15], [5.18, 8.069, 15.124], [4.22, 5.58, 15.206], [8.062, 3.091, 15.205], [2.563, 8.088, 15.29], [0.972, 10.617, 15.281], [4.075, 4.061, 17.398], [5.311, 11.755, 17.396], [2.862, 6.535, 17.426], [1.466, 9.116, 17.457], [1.354, 4.076, 17.411], [2.648, 11.539, 17.47], [5.524, 6.658, 17.398], [4.134, 9.132, 17.378], [1.612, 2.565, 19.595], [2.943, 10.115, 19.595], [5.606, 5.082, 19.595], [4.274, 7.598, 19.595], [2.943, 5.082, 19.595], [4.274, 2.565, 19.595], [1.612, 7.598, 19.595], [5.606, 10.115, 19.595], [3.183, 3.555, 21.811], [4.514, 11.105, 21.811], [1.852, 6.072, 21.811], [5.846, 8.588, 21.811], [5.846, 3.555, 21.811], [1.852, 11.105, 21.811], [4.514, 6.072, 21.811], [3.183, 8.588, 21.811]]}, "notes_on_the_results": {"warnings": ["The first layer's atoms have moved sideways against one another by 1.3 Å in rms, so that layer has turned or rearranged under the rest of the film, and the results are for that structure. In PET-MAD this placing takes 2.22 J/m² to part, against a median of 2.09 for all 16."]}, "run_times": ["search of a film's placings with PET-MAD (80 atoms): 70 s on 16 vCPUs (AMD EPYC).", "r²SCAN+rVV10 relaxation of a slab, 5 runs (32 to 80 atoms): 42 to 106 s each on 16 vCPUs (AMD EPYC).", "r²SCAN+rVV10 levels of a slab (80 atoms): 139 s on 16 vCPUs (Intel Xeon)."]}